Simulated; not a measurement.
{"formula": "Sr2Zn2Ga", "space_group": "C2/c", "property": "Bader charges", "method": {"name": "r²SCAN, with Bader's analysis of the density", "program": "our DFT code", "known_error": "In our tests on over 100 crystals, our DFT code's and VASP's mean charges of an element differed by 0.01 e in the median, and by about 0.3 e at most, in perchlorates, where our DFT code's match a calculation with all the electrons."}, "notes": ["A Bader charge is not an oxidation state: in a salt it's usually smaller, and in an alloy it also counts how the atoms share the space.", "Our own script averages the atoms' charges, and gives any maximum of the density on a bond between two like atoms of a non-metal or metalloid to those atoms.", "Electrons between the atoms, as in an electride, count as an atom's unless the density has a maximum there."], "structure": {"cell": {"a": 10.146, "b": 6.144, "c": 8.411, "beta": 101.36}, "sites": [["Sr", "8f", 0.1519, 0.1254, 0.1537], ["Zn", "8f", 0.1298, 0.3676, 0.5012], ["Ga", "4e", 0, 0.614, 0.25]], "relaxed_in": "r²SCAN", "starting_structure": "a calculated one from the Alexandria database"}, "values": {"mean_charges_e": {"Sr": 1.26, "Zn": -0.77, "Ga": -0.99}, "mean_basin_volumes_Å3": {"Sr": 21.6, "Zn": 26.8, "Ga": 31.6}}, "ground_state": {"method": "r²SCAN", "program": "our DFT code", "energy_above_hull_meV_per_atom": 41, "magnetic_order": "none"}, "notes_on_the_results": {"notes": ["The remaining notes are on the crystal's structure and ground state.", "Another structure of this formula, one from Alexandria in space group C2/m, lies 19 meV per atom below the crystal."]}, "run_times": {"this_property": ["Our DFT code, r²SCAN single point with Bader charges (10 atoms, 384 k-points): 23 s on 16 vCPUs (Intel Xeon)."]}}